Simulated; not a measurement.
{"formula": "BaCaTi2O6", "space_group": "Amm2", "property": "lattice thermal conductivity", "of": {"temperature_K": 600}, "method": {"name": "the phonons' Boltzmann equation with three-phonon, four-phonon and isotope scattering, and wave-like tunnelling between branches, on forces from r²SCAN", "program": "The DFT code, phono3py 4.13 and FourPhonon 1.3, with our own scripts for the force constants", "known_error": "In our test of r²SCAN near 300 K on 7 crystals with such strongly damped phonons, it was typically a factor of 1.4 from the measured value, and mostly too low."}, "notes": ["Ba and Ca are ordered here on sites with like surroundings, over which a real sample may mix them at random. The conductivity is the ordered model's. Scattering by disorder is left out, so the disordered alloy's may be several times lower, above all where it mixes unlike masses.", "The conductivity is a mean over directions, for the perfect lattice as it is at 0 K, whether or not that survives to this temperature.", "The force constants were fitted to the forces in 142 randomly displaced supercells, with Born charges found by perturbation theory with r²SCAN.", "The strongest bonds set the cubic forces' share, which says little of a loosely held atom.", "The carriers' medians are weighted by the heat that each mode carries, and that of the free path needn't be the product of the other two. These medians follow whichever modes still carry the heat, so more scattering can raise them.", "Branches are counted from the lowest at each wavevector.", "The phonons' mesh has 910 wavevectors, and a listed mode's share of the heat is that of all its equivalent wavevectors together. The modes nearest Γ also stand for the longer waves that the mesh misses, so their shares, and those of the lowest frequencies, depend on the mesh.", "Tunnelling between branches is in the conductivity, and is left out of the shares of the heat and of the medians.", "Wavevectors q are in the reciprocal axes of the conventional cell.", "The remaining notes are on the crystal's structure and ground state.", "The gap in r²SCAN is typically 20 to 30% too narrow, by our tests."], "caution": "Some of these results are doubtful; see the notes after them.", "values": {"conductivity_W_per_m_K": 3.0, "conductivity_by_axis_W_per_m_K": {"a": 3.7, "b": 3.0, "c": 2.4}, "isotopically_pure_conductivity_W_per_m_K": 3.0, "conductivity_in_100_nm_grains_W_per_m_K": 2.7, "conductivity_by_axis_within_one_100_nm_grain_W_per_m_K": {"a": 3.4, "b": 2.7, "c": 2.1}, "frequency_below_which_heat_is_carried_in_100_nm_grains_cm-1": {"50%": 91, "90%": 398}, "percent_of_heat_by_the_lowest_three_branches_in_100_nm_grains": 57, "lattice_thermal_diffusivity_mm2_per_s": 0.99, "isochoric_heat_capacity_MJ_per_m3_K": 3.04, "heat_carriers": {"median_free_path_nm": 6.2, "median_speed_km_per_s": 3.4, "median_lifetime_ps": 2.1, "percent_of_heat_capacity_that_carries_half_the_heat": 1.4}, "frequency_below_which_heat_is_carried_cm-1": {"50%": 81, "90%": 388}, "percent_of_heat_by_frequency_cm-1": {"0 to 50": 28, "50 to 100": 32, "100 to 150": 7, "150 to 200": 4, "200 to 250": 5, "250 to 300": 3, "300 to 350": 7, "350 to 400": 6, "400 to 450": 3, "450 to 500": 2, "over 500": 4}, "percent_of_heat_by_branch": {"1": 25, "2": 19, "3": 19, "4": 2, "5": 1, "6": 1, "7 to 30": 33}, "modes_that_carry_the_most_heat": [{"branch": 3, "at": "q = (0, 0, 1/5)", "equivalent_wavevectors": 2, "frequency_cm-1": 40, "speed_km_per_s": 5.1, "lifetime_ps": 15, "percent_of_heat": 2.8}, {"branch": 3, "at": "q = (1/13, 1/7, 1/5)", "equivalent_wavevectors": 8, "frequency_cm-1": 81, "speed_km_per_s": 5.8, "lifetime_ps": 3.3, "percent_of_heat": 2.1}, {"branch": 3, "at": "q = (1/13, 0, 0)", "equivalent_wavevectors": 2, "frequency_cm-1": 49, "speed_km_per_s": 6.9, "lifetime_ps": 7.1, "percent_of_heat": 2.0}, {"branch": 3, "at": "q = (1/13, 1/7, 0)", "equivalent_wavevectors": 4, "frequency_cm-1": 67, "speed_km_per_s": 6.5, "lifetime_ps": 4.6, "percent_of_heat": 2.0}, {"branch": 3, "at": "q = (1/13, 0, 1/5)", "equivalent_wavevectors": 4, "frequency_cm-1": 69, "speed_km_per_s": 6.4, "lifetime_ps": 4.4, "percent_of_heat": 1.9}, {"branch": 3, "at": "q = (0, 1/7, 0)", "equivalent_wavevectors": 2, "frequency_cm-1": 44, "speed_km_per_s": 6.5, "lifetime_ps": 7.8, "percent_of_heat": 1.8}, {"branch": 1, "at": "q = (1/13, 1/7, 1/5)", "equivalent_wavevectors": 8, "frequency_cm-1": 29, "speed_km_per_s": 4.0, "lifetime_ps": 5.4, "percent_of_heat": 1.7}, {"branch": 3, "at": "q = (0, 1/7, 1/5)", "equivalent_wavevectors": 4, "frequency_cm-1": 63, "speed_km_per_s": 6.0, "lifetime_ps": 4.1, "percent_of_heat": 1.6}], "heat_capacity_weighted_anharmonic_linewidth_percent_of_frequency": 6.3, "cubic_forces_at_classical_thermal_displacements_percent_of_harmonic": 21, "four_phonon_percent_of_heat_carrying_phonons_scattering": 13, "tunnelling_percent_of_conductivity": 29}, "structure": {"cell": {"a": 3.828, "b": 7.652, "c": 8.689}, "sites": [["Ba", "2a", 0, 0, 0], ["Ca", "2a", 0, 0, 0.4378], ["Ti", "4e", 0.5, 0.2386, 0.7302], ["O", "2b", 0.5, 0, 0.2481], ["O", "2b", 0.5, 0, 0.7929], ["O", "4d", 0, 0.2444, 0.271], ["O", "4e", 0.5, 0.213, 0.5264]], "relaxed_in": "r²SCAN", "starting_structure": "a calculated one, made by putting other elements into a structure from the Materials Project or the Crystallography Open Database and relaxing it with the learned potential PET-OMat"}, "ground_state": {"method": "r²SCAN", "program": "dft", "energy_above_hull_meV_per_atom": 31, "magnetic_order": "none"}, "notes_on_the_results": {"notes": ["The conductivity would be 12% higher without four-phonon scattering, and unchanged in the relaxation-time approximation.", "Our own correction for the longest sound waves, which phono3py's mesh samples poorly, gives 8% of the conductivity.", "The grains' walls are taken to scatter every phonon. The conductivity in grains includes 0.87 W/(m K) of tunnelling, which was calculated again with the walls' scattering added to the modes' widths. The values by axis within one grain include tunnelling.", "Tunnelling isn't calculated again for the mean values without four-phonon scattering and with one isotope of each element, but is held at 0.87 W/(m K).", "By the fitted force constants, the lowest optical mode at Γ is 93 cm⁻¹, with 34% of its kinetic energy on Ba, 34% on Ti, 20% on O and 12% on Ca; and the lowest mode of the waves that double the cell, at q = (0, 1/2, 1/2), is 63 cm⁻¹, with 67% of its kinetic energy on Ba, 16% on Ti and 16% on O. A mode can be low because its atoms are heavy, so these shares needn't show which atom is held most loosely.", "At 600 K its phonons are strongly damped. Heat then also shifts their frequencies, which is left out, and can change the value by a third or more.", "A separate calculation of its harmonic spectrum, by frozen waves, found no imaginary mode at its own wavevectors."]}, "run_times": {"this_property": ["Drawing of randomly displaced supercells: 2 s on 4 vCPUs (AMD EPYC).", "r²SCAN single point, 136 runs: from 9 s (30 atoms, 2×2×2 k-mesh) to 27 s (50 atoms, 2×2×2 k-mesh) on 4 vCPUs (AMD EPYC), summing to 42 min.", "r²SCAN single point, 10 runs (50 atoms): from 9 s to 12 s (both of those: 9 k-points) on 16 vCPUs (AMD EPYC), summing to 1.7 min.", "r²SCAN DFPT permittivity and Born charges with their ground state (10 atoms, 72 k-points, further k-points of its own for the field's response): 9 s on 16 vCPUs (AMD EPYC).", "phono3py and FourPhonon, phonon Boltzmann transport with three-phonon scattering and randomly sampled four-phonon processes, after a fit of force constants to given forces (10 atoms, 910 three-phonon q-points): 3.8 min on 16 vCPUs (AMD EPYC).", "Together these used 4.3 vCPU-hours."]}}